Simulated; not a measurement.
{"step": "Ni(EtCp)2* → Ni(cyclo[C(CHCH3)CHCHCHCH])(EtCp)* + H*", "covered_by": "Cl*, 8 in the cell, or 5.2 a nm²", "abbreviations": {"EtCp": "ethylcyclopentadienyl, C7H9"}, "face": "NiSi(111)", "about": "Part of a network of reactions for the thermal atomic layer deposition of NiSi on itself. The slab was cut from the crystal at rev-vdW-DF2's lattice (a = 5.156, b = 3.364, c = 5.600 Å), and is 8.2 Å thick, with its lowest 57% of atoms held and Ni and Si outermost. In rev-vdW-DF2 it had the lowest surface energy, by only 1 to 3%, of 39 endings of 9 low-index faces that aren't polar, each in its smallest cell, at chemical potentials midway between those of the film's equilibria with its two neighbouring solids. In rev-vdW-DF2's tests of this slab with Cl, CO and an adatom, a finer k-mesh than the energies' moved an energy of adsorption by up to 0.01 eV (0.8%), a wider cell (where the site was the same) by 0.009 eV (0.7%), and more held layers by 0.03 eV (2.3%), where the percentages are of those energies' mean size.", "method": "Plane-wave PAW DFT in our DFT code. rev-vdW-DF2 made the structures and vibrations, from starts that learned potentials proposed, and r²SCAN+rVV10, optB88-vdW and RPBE are single points on those structures. optB88-vdW is close kin to rev-vdW-DF2, so their agreement shows little. RPBE has no dispersion, so it binds large fragments too weakly, to the slab and to each other. A star marks what is adsorbed. Energies are electronic, with no zero-point energy unless they say so. PET-MAD ran with D3 dispersion. The slab is Ni56Si64, with its lowest 68 atoms held, in a cell of 1.54 nm² by 27.5 Å, with a dipole correction. Its k-mesh is 2×2 shifted for structures and 3×3 shifted for energies, which are extrapolated from a Gaussian smearing of 0.2 eV. Each energy had a search for lower electronic states. rev-vdW-DF2's also tested for a magnet, and the other methods have spin only where it found one. In a bond or a structure the slab's atoms are marked (s) and the layer's (l), and z is from the slab's highest atom under the layer alone. Atoms count as bonded within 1.22 times the sum of their covalent radii plus 0.1 Å, and hollows of different stacking aren't told apart. Wavenumbers are with the slab held still, so by the reduced mass the stretch of a bond to one of its atoms is too low, by up to about half where that atom is much the lighter. The layer is held still too, so the stretch of a heavy atom's bond to one of its light atoms can be several times too low. The layer's copies are spectators, and whatever the equation names is added to them. Every structure has that same count, which stay whole on the slab but are arranged anew, and its energy is taken against the layer alone, as its own search arranged it, which needn't be the lowest way. What is added can squeeze the spectators into the rest of a small cell, which can cost more than on a wide face at this coverage. Only a metal atom that is added, bare or in a complex, may bond to spectators, and not if one of its ligands is their like. Any other bond to one counts as another species, and so as another step. Whether such a layer would form, or last at a process's temperature, isn't tested here. Each reactant and product is at its lowest found, in a cell of its own with the whole layer. But Ni(EtCp)2* was sought by landing the free molecule, so a lower form may lie behind a barrier. A path may pass through such a form, and the values still count from the given one.", "the_layer_alone_in_rev-vdW-DF2": {"copies_by_their_bonds": {"Cl to 1 Si": 8}}, "search": "The learned potential PET-MAD began 18 scans and 40 guesses with the bonds half made, tried tops in 96 further arrangements of the spectators, and refined the lowest. A further search put DFT's top on the clean face among the spectators. DFT tried only the lowest few paths, and a lower one may exist. Moves between sites, of the spectators too, are taken to be faster than the step.", "known_errors": ["Against 15 barriers of small molecules on Ru, Rh, Ir and NiAl, derived from measurements (three are those of functionals that match molecular beams, one of them RPBE), the mean absolute error was 0.41 eV (46% of the mean size) in rev-vdW-DF2, 0.50 (55%) in r²SCAN+rVV10, 0.35 (39%) in optB88-vdW and 0.16 (18%) in RPBE. On average rev-vdW-DF2 put the 7 from the gas 0.56 eV (77%) too low, the 5 splittings on the surface 0.29 eV (31%) too low and the 3 recombinations 0.28 eV (22%) too high. In rev-vdW-DF2, 29 differences between them of over 0.2 eV (0.87 on average) were 58% off, and 86% had the right sign. So rev-vdW-DF2 missed our pass mark (0.2 eV and 25%, with differences under 50% off and 85% right in sign). RPBE met it. Trends between faces are barely tested. No measured case had a halogen, a precursor or a large ligand, or was on Mo or a silicide.", "In all 26 whole reactions that were checked against tabulated enthalpies (of metal halides, carbonyls and RuO₄), all four methods put the way from the gaseous precursor to the film too far uphill, by a mean 1.6 to 1.9 eV a molecule (47% to 57% of the mean size). Their spread doesn't show this error, and how it's shared among the steps is unknown.", "That check is of clean faces. Among spectators only two values were checked, water's binding among O on Ru and CO's barrier to burning among O on Rh (with 0.44 of a layer, against the measured 0.5), and the mean absolute error was 0.18 eV (20% of the mean size) in rev-vdW-DF2, 0.33 (37%) in r²SCAN+rVV10, 0.18 (21%) in optB88-vdW and 0.27 (30%) in RPBE. These are too few for a pass.", "A lower arrangement may exist. A fragment that is no step's reactant has seldom had such a start.", "Of 161 random states and tops on covered faces, a search twice as long from another seed found one lower by over 0.1 eV for 29 (18%), by 1.12 eV at most, and only a higher one for 25. It found one for 1 of the 2 that had none.", "In 14 random cases with no spin in the narrower cells, VASP's r²SCAN+rVV10 gave the saddles' heights over their two ends within 0.008 eV of this program's on average (1.0% of their mean size), and 0.04 eV at worst."], "outcome": "The top is a saddle that was converged on DFT's forces, with a negative curvature along its mode. DFT relaxations from its two sides gave the structures before and after it. Those could stop at 0.05 eV/Å, so either may be a shelf and no true minimum.", "top_above_the_reactants_eV": {"covered": {"rev-vdW-DF2": 0.85, "r²SCAN+rVV10": 0.85, "optB88-vdW": 0.81, "RPBE": 0.84, "range": "0.04 eV, 5% of their mean size (0.04 eV without RPBE)"}, "clean": {"rev-vdW-DF2": 0.95, "r²SCAN+rVV10": 1.0, "optB88-vdW": 0.94, "RPBE": 0.81}}, "top_above_the_free_molecule_eV": {"covered": {"rev-vdW-DF2": -0.58, "r²SCAN+rVV10": -0.31, "optB88-vdW": -0.75, "RPBE": 1.48, "range": "2.23 eV, 286% of their mean size (0.44 eV without RPBE)", "signs": "differ, but only by RPBE's"}, "clean": {"rev-vdW-DF2": -1.2, "r²SCAN+rVV10": -1.03, "optB88-vdW": -1.27, "RPBE": 0.22}}, "rise_of_the_top_from_the_clean_face_eV": {"rev-vdW-DF2": 0.62, "r²SCAN+rVV10": 0.71, "optB88-vdW": 0.52, "RPBE": 1.25, "range": "0.73 eV, 94% of their mean size (0.19 eV without RPBE)", "signs": "agree"}, "rates": {"about": "By transition-state theory, at kT/h over the highest in free energy of the top and the two sides, with no tunnelling, diffusion or count of equivalent paths. Where two fragments meet, a constant is per site, and is to be multiplied by both coverages. The adsorbate's atoms vibrate harmonically on a rigid slab, with imaginary modes and those under 50 cm⁻¹ raised to that, which understates the entropy of what is loosely bound. They leave out the layer's own vibrations and the entropy of its arrangements. The products apart have no energy here, so no rise to them is counted.", "°C": [200, 300, 400], "forward": {"rev-vdW-DF2_zero_point_change_to_the_top_eV": -0.15, "rev-vdW-DF2_prefactor_over_the_top_at_300_°C_per_s": "1.0e+13", "log10_rate_constant_per_s": {"rev-vdW-DF2": [5.5, 6.9, 7.9], "r²SCAN+rVV10": [5.4, 6.8, 7.8], "optB88-vdW": [5.9, 7.2, 8.1], "RPBE": [5.5, 6.9, 7.9], "range": [0.5, 0.4, 0.3], "range_without_RPBE": [0.5, 0.4, 0.3]}}, "from_the_gas": {"about": "Of an ideal gas that is trapped at every collision, and then either leaves or takes this step, on 15 sites a nm². It assumes a free way to where the path begins, which may be a ready hole in the layer, so the real chance may be orders of magnitude lower.", "collisions_per_site_and_s_at_10_Pa": [5200.0, 4700.0, 4300.0], "log10_chance_per_collision_if_the_way_in_is_free": {"rev-vdW-DF2": [-0.7, -1.7, -2.5], "r²SCAN+rVV10": [-3.4, -4.0, -4.5], "optB88-vdW": [0.0, -0.4, -1.2], "RPBE": [-22.5, -19.8, -17.9], "range": [22.5, 19.4, 16.7], "range_without_RPBE": [3.4, 3.6, 3.3]}}}, "in_rev-vdW-DF2": {"apart": {"Ni(EtCp)2*": "C to 1 Si (×2)"}, "along_the_path": {"before": {"eV_against_the_top_on_the_structures_mesh": -0.81, "parting_C22–H23_Å": 1.12, "bonded": "C to 1 Si"}, "top": {"eV_against_the_top_on_the_structures_mesh": 0.0, "parting_C22–H23_Å": 1.89, "bonded": "H to 1 Si; C to 1 Si"}, "after": {"eV_against_the_top_on_the_structures_mesh": -0.01, "parting_C22–H23_Å": 2.16, "bonded": "H to 1 Si; C to 1 Si"}}, "at_the_top": {"bonds_to_the_slab_Å": {"H23–Si(s)": [1.55], "C32–Si(s)": [1.96]}, "own_bonds_Å": {"C2–C6": 1.53, "Ni1–C9": 2.1, "C6–C9": 1.5, "Ni1–C10": 2.15, "C9–C10": 1.43, "Ni1–C12": 2.12, "C10–C12": 1.42, "Ni1–C14": 2.09, "C12–C14": 1.44, "Ni1–C16": 2.07, "C9–C16": 1.45, "C14–C16": 1.42, "C18–C22": 1.5, "C22–C25": 1.38, "Ni1–C26": 2.05, "C25–C26": 1.45, "Ni1–C28": 1.94, "C26–C28": 1.43, "Ni1–C30": 2.02, "C28–C30": 1.43, "C25–C32": 1.51, "C30–C32": 1.51}, "bader_charge_e": -0.67, "bader_charges_e": {"Ni1": 0.59, "C2": 0.03, "C6": 0.07, "C9": -0.09, "C10": -0.1, "C12": -0.11, "C14": -0.11, "C16": -0.12, "C18": 0.03, "C22": -0.02, "C25": -0.03, "C26": -0.11, "C28": -0.1, "C30": -0.12, "C32": -0.56}, "work_function_eV": {"the_layer_alone": 5.55, "with_it": 4.46}, "wavenumbers_cm-1": "78i 28 38 46 56 74 79 92 103 121 129 160 179 197 219 230 252 285 304 338 359 387 415 452 466 506 550 572 585 605 631 637 660 760 768 774 785 817 823 829 842 846 856 871 885 890 933 964 970 1003 1019 1020 1027 1035 1041 1046 1054 1061 1070 1157 1187 1191 1222 1235 1249 1295 1323 1336 1347 1351 1359 1367 1373 1401 1419 1421 1430 1440 1450 1454 1488 1693 2906 2906 2946 2967 2976 2985 3006 3018 3021 3032 3063 3121 3126 3132 3134 3143 3152", "to_the_nearest_spectators_Å": ["H33–Cl(l) 2.76", "H29–Cl(l) 2.85", "H20–Cl(l) 3.06"], "structure_Å": "Ni1 0.00 0.00 4.43; C2 -2.29 -2.98 4.47; H3 -1.57 -2.88 3.65; H4 -1.82 -3.58 5.26; H5 -3.15 -3.55 4.09; C6 -2.75 -1.61 4.99; H7 -3.48 -1.75 5.80; H8 -3.28 -1.07 4.19; C9 -1.65 -0.74 5.51; C10 -0.46 -1.15 6.20; H11 -0.15 -2.17 6.38; C12 0.29 0.02 6.53; H13 1.25 0.04 7.03; C14 -0.46 1.17 6.10; H15 -0.15 2.21 6.22; C16 -1.65 0.71 5.47; H17 -2.42 1.32 5.02; C18 2.54 3.21 3.86; H19 2.16 3.26 4.90; H20 2.92 4.20 3.60; H21 3.38 2.50 3.85; C22 1.44 2.79 2.93; H23 2.38 3.12 1.32; H24 0.76 3.57 2.58; C25 1.05 1.48 2.76; C26 1.68 0.28 3.29; H27 2.68 0.26 3.74; C28 0.91 -0.87 2.95; H29 1.21 -1.91 3.05; C30 -0.35 -0.37 2.48; H31 -1.20 -1.00 2.20; C32 -0.16 1.04 1.96; H33 -1.03 1.69 2.09; Si(s) 2.65 2.92 -0.19; Si(s) 0.14 0.87 0.03; Cl(l) -3.56 0.60 1.86; Cl(l) 3.67 -2.88 1.98; Cl(l) 3.64 6.42 1.61"}}, "notes": ["In RPBE the reactant lies above the free molecule at this structure, so barriers and rates from that state mean little there."], "doubts": ["The barrier to getting through the layer from the gas has no estimate here, and may be what limits this step."], "run_times": ["a search for a fragment's layers with the learned potential PET-MAD (144 atoms): 4,273 s on 16 vCPUs (AMD EPYC).", "anneals by molecular dynamics, and relaxations with a learned potential, and not DFT (128 atoms): 38 s on one shared H100.", "relaxations with a learned potential, and not DFT (128 atoms): 1 s on one shared H100.", "rev-vdW-DF2 relaxation of a slab in our DFT code, 5 runs (128 atoms): 82 to 273 s each on 16 vCPUs (AMD EPYC, Intel Xeon).", "rev-vdW-DF2 single point on a slab in our DFT code, with a search for lower electronic states, 4 runs (128 to 161 atoms): 94 to 1,439 s each on 16 vCPUs (AMD EPYC, Intel Xeon).", "a search for a fragment's poses with the learned potential PET-MAD (153 atoms): 2,976 s on 16 vCPUs (AMD EPYC).", "a search for a step's saddles with the learned potential PET-MAD, 3 runs (153 to 161 atoms): 616 to 1,949 s each on 16 vCPUs (AMD EPYC).", "a search for a fragment's poses among spectators with the learned potential PET-MAD (161 atoms): 692 s on 16 vCPUs (Intel Xeon).", "rev-vdW-DF2 search for a saddle and its ends in our DFT code, with the learned potential PET-MAD choosing the steps, 3 runs (161 atoms): 853 to 1,624 s each on 16 vCPUs (AMD EPYC, Intel Xeon).", "r²SCAN+rVV10 single point on a slab in our DFT code, with a search for lower electronic states, 2 runs (128 to 161 atoms): 222 to 455 s each on 16 vCPUs (AMD EPYC).", "optB88-vdW single point on a slab in our DFT code, with a search for lower electronic states, 2 runs (128 to 161 atoms): 84 to 421 s each on 16 vCPUs (AMD EPYC, Intel Xeon).", "RPBE single point on a slab in our DFT code, with a search for lower electronic states, 2 runs (128 to 161 atoms): 151 to 232 s each on 16 vCPUs (Intel Xeon).", "rev-vdW-DF2 force constants of an adsorbate by finite differences in our DFT code, 6 runs (161 atoms): 964 to 4,378 s each on 16 vCPUs (AMD EPYC, Intel Xeon)."]}